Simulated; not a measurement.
{"formula": "CuUI6", "space_group": "C2", "property": "magnetic ground state among collinear orders", "method": {"name": "r²SCAN+rVV10", "program": "dft", "known_error": "On compounds of Ce, Yb and the actinides in our tests, it told rightly whether a magnet has a net moment or is an antiferromagnet in 29 of 41, and gave moments to 30 of 43 that have no magnetic order. Its competing phases and elements may have used any of our builds. Put on one zero, their energies agreed within 0.13 meV per atom in nine of ten, but about one magnetic run in fifty ended in another state."}, "notes": ["The moments are spins alone, and a site's is that within a sphere whose radius is about 0.4 of its atom's shortest bond.", "A label such as I1 counts that element's sites, in the structure's order.", "The values with spin–orbit coupling rest on a further run, with no atom moved and the spins started along c. All the others leave it out. A small change in an actinide's spin doesn't show that the coupling matters little.", "A partly filled 5f shell has several states in r²SCAN, and a calculation can end in one that is up to 0.1 eV per atom above the lowest, with another gap and another ranking of the magnetic orders.", "The moments on uranium are the spins alone, without the orbital moment, which opposes the spin and is usually as large or larger. The real moments on uranium, and their order, may be quite different, or they may vanish.", "r²SCAN puts the filled 5f levels of uranium too high and the empty ones too low, so the real gap may be much wider than r²SCAN's, as it was by 1.5 to 2 eV in our tests of three dioxides."], "caution": "Some of these results are doubtful; see the notes after them.", "structure": {"cell": {"a": 7.166, "b": 12.93, "c": 6.827, "beta": 99.39}, "sites": [["Cu", "2a", 0, 0, 0], ["U", "2b", 0, 0.0817, 0.5], ["I", "4c", 0.1972, 0.9142, 0.7557], ["I", "4c", 0.2084, 0.2417, 0.7376], ["I", "4c", 0.2117, 0.5824, 0.759]], "relaxed_in": "r²SCAN+rVV10", "starting_structure": "a calculated one, made by putting other elements into a structure from the Materials Project or the Crystallography Open Database and relaxing it with the learned potential PET-OMat"}, "values": {"magnetic_order": "antiferromagnetic", "kind_of_order_is_decided_in_this_method": true, "net_moment_μB_per_formula_unit": 0.0, "site_moments_μB": {"Cu": [0.07, -0.07], "U": [1.5, -1.5], "I1": [0.05, -0.05], "I2": [0.07, -0.07], "I3": [0.05, -0.05]}, "with_spin_orbit": {"sizes_of_spin_moments_μB": {"U": 1.35}}, "without_it_on_the_same_k_points": {"sizes_of_spin_moments_μB": {"U": 1.5}}, "list_of_orders": [{"order": "the ground state's order (spins opposed in none of the U–U pairs at 6.83 Å, none at 7.17 Å and all at 7.39 Å)", "energy_meV_per_magnetic_atom": -3.0}, {"order": "spins opposed in all of the U–U pairs at 6.83 Å, all at 7.17 Å and half at 7.39 Å", "energy_meV_per_magnetic_atom": -2.4}, {"order": "spins opposed in none of the U–U pairs at 6.83 Å, all at 7.17 Å and half at 7.39 Å", "energy_meV_per_magnetic_atom": -2.1}, {"order": "spins opposed in all of the U–U pairs at 6.83 Å, none at 7.17 Å and none at 7.39 Å", "energy_meV_per_magnetic_atom": -1.8}, {"order": "parallel spins", "energy_meV_per_magnetic_atom": 0}]}, "ground_state": {"method": "r²SCAN+rVV10", "program": "dft", "energy_above_hull_meV_per_atom": 0}, "notes_on_the_results": {"notes": ["By their coarse meshes of k-points, the list's energies can be several meV off.", "Spins are parallel out to 7.17 Å, and opposed in all of the U–U pairs at 7.39 Å and in none at 9.06 Å. The spins form alternating (010) layers, 6.5 Å apart. With its spins parallel, the net moment is 1.00 μB per formula unit, which counts the spin outside the spheres too.", "This is the lowest state found from 11 collinear starts. The list's distances and energies, per U, are from rougher runs with fewer k-points, on the structure relaxed from parallel spins. With the full k-points, and relaxed only where that promised a gain, this state lies 2.8 meV per U below parallel spins. Relaxing this order promised next to no gain, so its structure is the one to which the parallel start relaxed. The list leaves out further states, from −1.6 up.", "The ground state's band edges weren't searched for again with spin–orbit coupling, so its gap with that may be too wide."]}}